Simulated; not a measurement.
{"formula": "Ba2Mg12Ge7", "space_group": "P-3", "property": "infrared spectrum", "method": {"name": "r²SCAN, from the harmonic vibrations at Γ and the Born charges", "program": "dft", "known_error": "In our tests of r²SCAN on 200 measured infrared and Raman lines of 41 crystals, half of the frequencies were within 1.6% and nine in ten within 7%, soft ones worst, but no intensity was compared with a measurement."}, "notes": ["By symmetry, the optical modes are 10Ag + 10Eg, seen in Raman spectra alone; and 10Au + 10Eu, seen in infrared spectra alone.", "Only a few kinds of bond are examined in naming a mode's motion, so it may also stretch others.", "The lines are at their harmonic, transverse frequencies, and a negative one is imaginary. Stability away from Γ wasn't calculated. Intensities are areas, averaged over directions and for a mole of the formula as it's written. A relative one has the largest as 100, and is null where symmetry forbids the line. Brackets give the direction of the field that is absorbed. Only the main shares of the kinetic energy are given."], "caution": "Some of these results are doubtful; see the notes after them.", "values": {"infrared_active_lines": 20, "strongest_line_cm-1": null, "as_calculated_for_the_unstable_structure": {"strongest_line_cm-1": 212, "its_intensity_km_per_mol": 2479, "total_intensity_km_per_mol": 9515, "highest_polar_longitudinal_frequency_cm-1": 311, "lines": [{"frequency_cm-1": -42, "symmetry": "Au (∥ c)", "relative_intensity": 7, "raman_active": false, "kinetic_energy": "Ge 75%, Mg 24%"}, {"frequency_cm-1": 75, "symmetry": "Ag", "relative_intensity": null, "raman_active": true, "kinetic_energy": "Ba 98%"}, {"frequency_cm-1": 75, "symmetry": "Eg", "relative_intensity": null, "raman_active": true, "kinetic_energy": "Ba 86%"}, {"frequency_cm-1": 86, "symmetry": "Eu (⊥ c)", "relative_intensity": 18, "raman_active": false, "kinetic_energy": "Ba 63%, Ge 24%"}, {"frequency_cm-1": 88, "symmetry": "Au (∥ c)", "relative_intensity": 3, "raman_active": false, "kinetic_energy": "Ba 71%, Mg 17%"}, {"frequency_cm-1": 96, "symmetry": "Eu (⊥ c)", "relative_intensity": 0, "raman_active": false, "kinetic_energy": "Ge 76%, Mg 23%"}, {"frequency_cm-1": 96, "symmetry": "Au (∥ c)", "relative_intensity": 0, "raman_active": false, "kinetic_energy": "Ge 70%, Mg 30%"}, {"frequency_cm-1": 98, "symmetry": "Eg", "relative_intensity": null, "raman_active": true, "kinetic_energy": "Ge 54%, Mg 42%"}, {"frequency_cm-1": 107, "symmetry": "Eu (⊥ c)", "relative_intensity": 8, "raman_active": false, "kinetic_energy": "Ge 71%, Mg 22%"}, {"frequency_cm-1": 108, "symmetry": "Ag", "relative_intensity": null, "raman_active": true, "kinetic_energy": "Ge 71%, Mg 29%"}, {"frequency_cm-1": 123, "symmetry": "Ag", "relative_intensity": null, "raman_active": true, "kinetic_energy": "Ge 90%"}, {"frequency_cm-1": 127, "symmetry": "Eg", "relative_intensity": null, "raman_active": true, "kinetic_energy": "Ge 81%"}, {"frequency_cm-1": 132, "symmetry": "Au (∥ c)", "relative_intensity": 64, "raman_active": false, "kinetic_energy": "Mg 66%, Ge 32%", "motion": "stretches Mg–Ge"}, {"frequency_cm-1": 138, "symmetry": "Ag", "relative_intensity": null, "raman_active": true, "kinetic_energy": "Ge 86%"}, {"frequency_cm-1": 142, "symmetry": "Eu (⊥ c)", "relative_intensity": 0, "raman_active": false, "kinetic_energy": "Ge 75%, Mg 24%"}, {"frequency_cm-1": 145, "symmetry": "Eg", "relative_intensity": null, "raman_active": true, "kinetic_energy": "Ge 62%, Mg 38%"}, {"frequency_cm-1": 147, "symmetry": "Au (∥ c)", "relative_intensity": 0, "raman_active": false, "kinetic_energy": "Ge 94%"}, {"frequency_cm-1": 156, "symmetry": "Eg", "relative_intensity": null, "raman_active": true, "kinetic_energy": "Ge 67%, Mg 33%"}, {"frequency_cm-1": 159, "symmetry": "Eu (⊥ c)", "relative_intensity": 12, "raman_active": false, "kinetic_energy": "Mg 80%, Ge 20%"}, {"frequency_cm-1": 188, "symmetry": "Ag", "relative_intensity": null, "raman_active": true, "kinetic_energy": "Mg 97%"}, {"frequency_cm-1": 189, "symmetry": "Au (∥ c)", "relative_intensity": 12, "raman_active": false, "kinetic_energy": "Mg 90%", "motion": "stretches Mg–Ge"}, {"frequency_cm-1": 192, "symmetry": "Eg", "relative_intensity": null, "raman_active": true, "kinetic_energy": "Mg 94%", "motion": "stretches Mg–Ge"}, {"frequency_cm-1": 199, "symmetry": "Eu (⊥ c)", "relative_intensity": 55, "raman_active": false, "kinetic_energy": "Mg 85%", "motion": "stretches Mg–Ge"}, {"frequency_cm-1": 205, "symmetry": "Ag", "relative_intensity": null, "raman_active": true, "kinetic_energy": "Mg 78%, Ge 22%", "motion": "stretches Mg–Ge"}, {"frequency_cm-1": 212, "symmetry": "Eu (⊥ c)", "relative_intensity": 100, "raman_active": false, "kinetic_energy": "Mg 76%, Ge 24%", "motion": "stretches Mg–Ge"}, {"frequency_cm-1": 216, "symmetry": "Au (∥ c)", "relative_intensity": 12, "raman_active": false, "kinetic_energy": "Mg 76%, Ge 24%", "motion": "stretches Mg–Ge"}, {"frequency_cm-1": 222, "symmetry": "Eg", "relative_intensity": null, "raman_active": true, "kinetic_energy": "Mg 94%", "motion": "stretches Mg–Ge"}, {"frequency_cm-1": 222, "symmetry": "Ag", "relative_intensity": null, "raman_active": true, "kinetic_energy": "Mg 89%", "motion": "stretches Mg–Ge"}, {"frequency_cm-1": 228, "symmetry": "Au (∥ c)", "relative_intensity": 23, "raman_active": false, "kinetic_energy": "Mg 80%, Ge 19%", "motion": "stretches Mg–Ge"}, {"frequency_cm-1": 229, "symmetry": "Eu (⊥ c)", "relative_intensity": 14, "raman_active": false, "kinetic_energy": "Mg 85%", "motion": "stretches Mg–Ge"}, {"frequency_cm-1": 235, "symmetry": "Au (∥ c)", "relative_intensity": 17, "raman_active": false, "kinetic_energy": "Mg 89%", "motion": "stretches Mg–Ge"}, {"frequency_cm-1": 240, "symmetry": "Ag", "relative_intensity": null, "raman_active": true, "kinetic_energy": "Mg 99%", "motion": "stretches Mg–Ge"}, {"frequency_cm-1": 245, "symmetry": "Eg", "relative_intensity": null, "raman_active": true, "kinetic_energy": "Mg 94%", "motion": "stretches Mg–Ge"}, {"frequency_cm-1": 246, "symmetry": "Ag", "relative_intensity": null, "raman_active": true, "kinetic_energy": "Mg 90%", "motion": "stretches Mg–Ge"}, {"frequency_cm-1": 255, "symmetry": "Eg", "relative_intensity": null, "raman_active": true, "kinetic_energy": "Mg 93%", "motion": "stretches Mg–Ge"}, {"frequency_cm-1": 264, "symmetry": "Eu (⊥ c)", "relative_intensity": 25, "raman_active": false, "kinetic_energy": "Mg 83%, Ge 16%", "motion": "stretches Mg–Ge"}, {"frequency_cm-1": 279, "symmetry": "Ag", "relative_intensity": null, "raman_active": true, "kinetic_energy": "Mg 93%", "motion": "stretches Mg–Ge"}, {"frequency_cm-1": 287, "symmetry": "Eg", "relative_intensity": null, "raman_active": true, "kinetic_energy": "Mg 95%", "motion": "stretches Mg–Ge"}, {"frequency_cm-1": 294, "symmetry": "Eu (⊥ c)", "relative_intensity": 13, "raman_active": false, "kinetic_energy": "Mg 81%, Ge 18%", "motion": "stretches Mg–Ge"}, {"frequency_cm-1": 311, "symmetry": "Au (∥ c)", "relative_intensity": 0, "raman_active": false, "kinetic_energy": "Mg 95%", "motion": "stretches Mg–Ge"}]}}, "structure": {"cell": {"a": 11.098, "c": 4.438}, "sites": [["Ba", "2d", "1/3", "2/3", 0.2423], ["Mg", "6g", 0.0503, 0.4285, 0.7479], ["Mg", "6g", 0.1099, 0.2535, 0.2403], ["Ge", "1a", 0, 0, 0], ["Ge", "6g", 0.1133, 0.7038, 0.7445]], "relaxed_in": "r²SCAN", "starting_structure": "a calculated one from the Alexandria database"}, "ground_state": {"method": "r²SCAN", "program": "dft", "energy_above_hull_meV_per_atom": 15, "magnetic_order": "none"}, "notes_on_the_results": {"notes": ["No line or strength counts as a value, since the structure is unstable.", "The Born charges, as means over directions and each element's atoms, are 3.12 for Ba, 1.76 for Mg and −3.91 for Ge. A line's dipole needn't follow from the mean Born charges, since their principal values run from 1.23 to 2.36 for Mg.", "An imaginary frequency means that in r²SCAN the crystal would distort along that vibration. Moving the atoms along the vibration at 42i cm⁻¹ would lower the space group to P3.", "The remaining notes are on the crystal's structure and ground state.", "In r²SCAN, a gap as narrow as this crystal's is often half the real one, or less."]}, "run_times": {"this_property": ["r²SCAN DFPT Γ-point phonons, permittivity and Born charges with their ground state (21 atoms, 84 k-points, 324-point k-mesh for the density and further k-points of its own for the field's response): 2.0 min on 16 vCPUs (AMD EPYC)."]}}